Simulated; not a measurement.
{"property": "binding energies and charge levels of a defect pair", "host": "β-Ga₂O₃", "formula": "Ga2O3", "space_group": "C2/m", "defect": "Li on a site of Ga next to a vacancy of O", "symbol": "Li_Ga–v_O", "method": "The defects' values and the gaps are calculated by DFT, and not measured. The main ones are the hybrid HSE06's, with PBE0's and r²SCAN's beside them where those were obtained. The program is the DFT code (and for some runs version 0.2.0), a plane-wave PAW code, at 420 eV, with one mean-value k-point in each supercell. In every functional the cell is held at r²SCAN's lattice, and the host's sites and the distances between them are r²SCAN's. At each charge r²SCAN relaxed many starts in the small cell (sites, bonds made or broken, spins and random moves), and the best of those in the main cell. HSE06 then relaxed the best few at the charges that might be stable, with further starts where a carrier might settle on one atom. PBE0, whose gap is wider, relaxed HSE06's lowest states again. Charged cells have Kumagai and Oba's correction (Phys. Rev. B 89, 195205), by our own code, with the static permittivity. Band edges are the perfect crystal's in the same functional, a hybrid's from a coarse mesh plus r²SCAN's change to a fine one, and they aren't shifted to the measured gap. As a check of the size, r²SCAN's lowest structures were relaxed again in the large cell. There is no spin–orbit coupling, dispersion term or vibrational energy. Each run's spin is collinear and fixed. Open shells with no net spin were tried only on dangling bonds in a covalent crystal, or where some moments had turned over by themselves. Holes on separate anions were mostly tried only with parallel spins, so their net spin is undecided.", "known_error": "Against 60 measured levels of pairs, most of them in Si and none a deep one in an oxide, this method's HSE06 missed by 0.09 eV on average and by at most 0.42, so close levels or spins may be in the wrong order, and 14 of the 60 came out metastable or at or beyond a band's edge. Against 18 measured binding energies HSE06 missed by 0.21 eV on average and by at most 0.74, nearly always binding too strongly. Other functionals' values weren't checked against measurements. Levels in wide-gap oxides and nitrides are probably less sure, since they move with the share of exact exchange. The large cell moved about 95% of r²SCAN's levels and bindings by 0.09 eV or less, though it tends to move a layered host's further. Searching 61 defects again, with three times the random moves, found a lower state in HSE06 for 5 of them, by 0.2 to 0.5 eV, and at 7 of 183 stable charges.", "definitions": "The two parts are nearest neighbours of their kinds of site, and an interstitial lies beside its partner or on an atom beside it. A binding energy is the separate parts' energy less the pair's, so it's positive where they attract. At a fixed charge the parts share it in the cheapest way that their counted states allow, which may leave a hole (h⁺) or an electron (e⁻) to the crystal. At a given Fermi level each has its own stable charge, and electrons come and go at that level. A neutral defect is the lowest of its neutral state and its charged ones with their carriers given to the crystal, at the band's edge or self-trapped. Each charge has the lowest sites, shape and spin that were found for it, so a level may join states on unlike sites. Levels are thermodynamic. Stable charges, structures and unlabelled values are HSE06's. A level at or just beyond an edge is of a localised state, and may lie inside the real gap, above all where HSE06's is too narrow. Another functional's values are for the same charges, from its own valence band, and may lie outside its own gap. They're left out where no such state was obtained in it, or its lowest isn't counted. A state isn't counted if a carrier has over 30% of its weight spread on the far half of the atoms, so shallow, hydrogen-like levels are missing, and such a donor or acceptor shows as charged across the gap. Nor is one in which the host breaks down at an extreme charge, by joining its anions with more holes than the parts bring or by further atoms leaving their sites, though most that have a milder charge's shape do count, as do most pairs with v_O at +2. Such states weren't searched in full. A state's energy is its cell's less the perfect cell's, with its electrons exchanged at the valence band's top and no reservoir for its atoms. Its nearest atoms are in Å from its middle. An atom's moment is the spin in its share of the cell, which can be a neighbour's dangling bond's. A small v is a vacancy.", "notes_with_values_in_HSE06_unless_they_name_another_method": ["Some of these results are doubtful; see the notes after them."], "band_gap_eV": {"HSE06": 4.18, "PBE0": 4.9, "r2SCAN": 3.03}, "binding_energies": {"at_fixed_charge": [{"reaction": "Li_Ga(0) + v_O(+2) → Li_Ga–v_O(+2)", "binding_eV": {"HSE06": 1.16, "PBE0": 1.16, "r2SCAN": 1.24, "r2SCAN_in_the_large_cell": 1.28}}, {"reaction": "Li_Ga(-1) + v_O(+2) → Li_Ga–v_O(+1)", "binding_eV": {"HSE06": 1.87, "PBE0": 1.88, "r2SCAN": 1.93, "r2SCAN_in_the_large_cell": 1.94}}, {"reaction": "Li_Ga(-2) + v_O(+2) → Li_Ga–v_O(0)", "binding_eV": {"HSE06": 2.52, "PBE0": 2.52, "r2SCAN": 2.53, "r2SCAN_in_the_large_cell": 2.53}}, {"reaction": "Li_Ga(-2) + v_O(0) → Li_Ga–v_O(-2)", "binding_eV": {"HSE06": 0.9, "PBE0": 0.91, "r2SCAN": 0.91, "r2SCAN_in_the_large_cell": 0.92}}], "by_fermi_level_in_HSE06": [{"fermi_level": "the host's own trapped hole's", "reaction": "Li_Ga(+1) + v_O(+2) + e⁻ → Li_Ga–v_O(+2)", "doubt": "Undecided, since in HSE06 it would move by -0.8 eV with the rearranged states that aren't counted.", "binding_eV": {"HSE06": 0.34}}, {"fermi_level": "mid-gap", "reaction": "Li_Ga(-2) + v_O(+2) → Li_Ga–v_O(0)", "binding_eV": {"HSE06": 2.52}}, {"fermi_level": "the conduction band's bottom", "reaction": "Li_Ga(-2) + v_O(0) → Li_Ga–v_O(-2)", "binding_eV": {"HSE06": 0.9}}], "between_neutral_defects_in_HSE06": {"binding_eV": {"HSE06": 5.07}, "with_their_carriers_in_the_crystal": []}}, "stable_charges_in_HSE06": [2, 1, 0, -2], "charge_transition_levels": [{"transition": "(+2/+1)", "above_valence_band_eV": {"HSE06": 0.63, "PBE0": 1.01, "r2SCAN": -0.08, "r2SCAN_in_the_large_cell": -0.03}, "below_conduction_band_in_HSE06_eV": 3.56}, {"transition": "(+1/0)", "above_valence_band_eV": {"HSE06": 0.96, "PBE0": 1.35, "r2SCAN": 0.24, "r2SCAN_in_the_large_cell": 0.25}, "below_conduction_band_in_HSE06_eV": 3.22}, {"transition": "(0/-2)", "above_valence_band_eV": {"HSE06": 3.56, "PBE0": 3.94, "r2SCAN": 2.61, "r2SCAN_in_the_large_cell": 2.59}, "below_conduction_band_in_HSE06_eV": 0.62}], "levels_of_metastable_charges_between": [{"transition": "(-1/-2)", "above_valence_band_eV": {"HSE06": 2.89, "r2SCAN": 2.01}, "below_conduction_band_in_HSE06_eV": 1.3}], "parts_alone": {"Li_Ga": {"stable_charges_in_HSE06": [1, 0, -1, -2], "charge_transition_levels": [{"transition": "(+1/0)", "above_valence_band_eV": {"HSE06": 1.05, "PBE0": 1.44, "r2SCAN": 0.24, "r2SCAN_in_the_large_cell": 0.26}, "below_conduction_band_in_HSE06_eV": 3.13}, {"transition": "(0/-1)", "above_valence_band_eV": {"HSE06": 1.34, "PBE0": 1.73, "r2SCAN": 0.61, "r2SCAN_in_the_large_cell": 0.62}, "below_conduction_band_in_HSE06_eV": 2.84}, {"transition": "(-1/-2)", "above_valence_band_eV": {"HSE06": 1.61, "PBE0": 2.0, "r2SCAN": 0.84, "r2SCAN_in_the_large_cell": 0.84}, "below_conduction_band_in_HSE06_eV": 2.57}]}, "v_O": {"stable_charges_in_HSE06": [2, 0], "charge_transition_levels": [{"transition": "(+2/0)", "above_valence_band_eV": {"HSE06": 2.75, "PBE0": 3.14, "r2SCAN": 1.8, "r2SCAN_in_the_large_cell": 1.79}, "below_conduction_band_in_HSE06_eV": 1.43}], "levels_of_metastable_charges_between": [{"transition": "(+2/+1)", "above_valence_band_eV": {"HSE06": 3.31, "PBE0": 3.69, "r2SCAN": 2.27, "r2SCAN_in_the_large_cell": 2.26}, "below_conduction_band_in_HSE06_eV": 0.88}, {"transition": "(+1/0)", "above_valence_band_eV": {"HSE06": 2.2, "PBE0": 2.58, "r2SCAN": 1.32, "r2SCAN_in_the_large_cell": 1.31}, "below_conduction_band_in_HSE06_eV": 1.98}]}}, "states": [{"method": "HSE06", "charge": 2, "stable_for_fermi_levels_eV": [0.0, 0.63], "net_spin_μB": 2, "structure": "One Li lies 0.46 Å from a 4-fold site of Ga, with 3 O at 1.76 to 1.84 Å. A 3-fold site of O is empty, 2.28 Å from the Li. Its largest moments, in μB, are 0.80 on O and 0.80 on O.", "energy_eV": {"HSE06": 4145.495}, "of_which_Kumagai_Oba_correction_eV": 0.267, "nearest_atoms": ["Li 0.25 0.00 1.11", "O -1.22 0.01 2.08", "O 1.22 -1.56 1.04", "O 1.21 1.57 1.05", "Ga 0.17 1.70 -2.49", "Ga 0.17 -1.71 -2.50", "O 0.31 -0.01 -3.56"], "next_state_found": {"method": "HSE06", "higher_by_eV": {"HSE06": 0.45}, "net_spin_μB": 2, "structure": "One Li lies on a 4-fold site of Ga, with 3 O at 1.78 to 1.90 Å. A 3-fold site of O is empty, 2.01 Å from the Li. Of the host's other atoms, these have drawn together: O–Ga from 3.29 to 2.13 Å. Its largest moments, in μB, are 0.92 on O and 0.79 on O."}}, {"method": "HSE06", "charge": 1, "stable_for_fermi_levels_eV": [0.63, 0.96], "net_spin_μB": 1, "structure": "One Li lies 0.54 Å from a 4-fold site of Ga, with 3 O at 1.75 to 1.87 Å. A 3-fold site of O is empty, 2.37 Å from the Li. Its largest moments, in μB, are 0.82 on O.", "energy_eV": {"HSE06": 4146.12}, "of_which_Kumagai_Oba_correction_eV": -0.013, "nearest_atoms": ["Li -0.28 -0.04 -1.15", "O -1.23 -1.49 -0.86", "O 1.25 0.03 -2.06", "O -1.18 1.59 -0.98", "Ga -0.13 1.73 2.53", "Ga -0.15 -1.69 2.50", "O -0.28 0.04 3.59"], "next_state_found": {"method": "HSE06", "higher_by_eV": {"HSE06": 0.16}, "net_spin_μB": 1, "structure": "One Li lies 0.32 Å from a 4-fold site of Ga, with 4 O at 1.78 to 1.96 Å and 1 Ga at 2.37 Å. One Ga lies between the sites, with 6 O at 1.88 to 2.20 Å and 1 Li at 2.37 Å. A 4-fold site of Ga is empty, 3.84 Å from the Li and 1.47 Å from the Ga. A 3-fold site of O is empty, 5.65 Å from the Li and 3.30 Å from the Ga. The two empty sites are 1.83 Å apart. Those two atoms are 2.37 Å apart. Its largest moments, in μB, are 0.90 on O."}}, {"method": "HSE06", "charge": 0, "stable_for_fermi_levels_eV": [0.96, 3.56], "net_spin_μB": 0, "structure": "One Li lies 0.54 Å from a 4-fold site of Ga, with 3 O at 1.78 to 1.82 Å. A 3-fold site of O is empty, 2.37 Å from the Li.", "energy_eV": {"HSE06": 4147.085}, "of_which_Kumagai_Oba_correction_eV": 0, "nearest_atoms": ["Li -0.31 0.00 -1.14", "O -1.20 1.52 -0.87", "O -1.20 -1.52 -0.88", "O 1.26 0.00 -2.06", "Ga -0.12 1.71 2.50", "Ga -0.12 -1.72 2.50", "O -0.25 0.00 3.58"], "next_state_found": {"method": "HSE06", "higher_by_eV": {"HSE06": 0.14}, "net_spin_μB": 0, "structure": "One Ga lies between the sites, with 6 O at 1.89 to 2.17 Å and 1 Li at 2.39 Å. One Li lies 0.30 Å from a 4-fold site of Ga, with 4 O at 1.72 to 1.98 Å and 1 Ga at 2.39 Å. A 4-fold site of Ga is empty, 1.50 Å from the Ga and 3.89 Å from the Li. A 3-fold site of O is empty, 3.33 Å from the Ga and 5.70 Å from the Li. The two empty sites are 1.83 Å apart. Those two atoms are 2.39 Å apart."}}, {"method": "HSE06", "charge": -1, "stable_for_fermi_levels_eV": null, "net_spin_μB": 1, "structure": "One Li lies on a 6-fold site of Ga, with 5 O at 1.93 to 2.25 Å. A 3-fold site of O is empty, 2.18 Å from the Li. Its largest moments, in μB, are 0.52 on Ga.", "energy_eV": {"HSE06": 4151.324}, "of_which_Kumagai_Oba_correction_eV": 0.292}, {"method": "HSE06", "charge": -2, "stable_for_fermi_levels_eV": [3.56, 4.18], "net_spin_μB": 0, "structure": "One Li lies on a 6-fold site of Ga, with 5 O at 1.93 to 2.26 Å. A 3-fold site of O is empty, 2.20 Å from the Li. Of the host's other atoms, these have drawn together: Ga–Ga from 3.04 to 2.48 Å.", "energy_eV": {"HSE06": 4154.209}, "of_which_Kumagai_Oba_correction_eV": 0.86, "nearest_atoms": ["Li 1.09 0.00 0.14", "Ga -2.01 1.24 -0.42", "Ga -2.01 -1.24 -0.42", "O 2.83 0.00 0.99", "O 1.25 1.56 -1.01", "O 1.25 -1.56 -1.00", "O 0.68 1.62 1.65", "O 0.68 -1.62 1.65"]}], "search": {"charges_tried": [-4, -3, -2, -1, 0, 1, 2], "r2SCAN_relaxations_in_the_small_cell": 367, "r2SCAN_relaxations_in_the_main_cell": 34, "HSE06_relaxations": 16}, "host_crystal": {"lattice": "relaxed in r²SCAN", "primitive_cell_Å": ["0.0000 3.0389 0.0000", "-1.3883 0.0000 5.6397", "6.1273 -1.5195 0.0024"], "atoms_Å": ["Ga 0.7000 0.0000 1.6630", "Ga 4.0390 1.5195 3.9792", "Ga 3.9246 0.0000 1.0480", "Ga 0.8144 1.5195 4.5941", "O 1.1667 0.0000 3.4363", "O 3.5723 1.5195 2.2059", "O 2.0360 0.0000 0.3591", "O 2.7030 1.5195 5.2830", "O 5.0319 0.0000 4.2674", "O -0.2929 1.5195 1.3748"], "static_permittivity_in_r2SCAN_xx_yy_zz": [10.2, 10.4, 12.2], "supercells": {"small": {"atoms": 80, "nearest_image_Å": 9.5}, "main": {"atoms": 170, "nearest_image_Å": 12.6, "matrix": [[-2, -2, -1], [-4, 1, 0], [1, -1, -2]], "k_point": [0.23, -0.188, -0.083]}, "large": {"atoms": 340, "nearest_image_Å": 16.3}}}, "notes_on_the_results": {"notes_with_values_in_HSE06_unless_they_name_another_method": ["Li_Ga(+1) has another spin within 0.1 eV, so its spin is undecided.", "Li_Ga(+2) has a state in which atoms of the host have joined or left their sites to take the further holes, which isn't counted. It would lie under the less positive charges for a Fermi level below 1.05 eV.", "In HSE06 the host traps a hole by itself, 0.24 eV from the band's edge, so a further one that a defect holds no more than 0.05 eV deeper isn't counted."]}, "run_times": ["search of many r²SCAN relaxations, four at a time, in the small cell, 12 runs (79 to 80 atoms): 533 to 1,781 s each on 16 vCPUs (AMD EPYC).", "r²SCAN relaxation, in the main cell, 40 runs: 52 to 437 s each on 8 vCPUs (AMD EPYC).", "HSE06 band edges, in the primitive cell (10 atoms): 16 s on 32 vCPUs (AMD EPYC).", "r²SCAN band edges, in the primitive cell, 2 runs (10 atoms): 4 to 44 s each on 32 vCPUs (AMD EPYC).", "HSE06 relaxation, in the main cell, 17 runs: 6 to 20 s each on one H100.", "r²SCAN relaxation, in the large cell: 58 s on 32 vCPUs (AMD EPYC).", "r²SCAN relaxation, in the large cell, 4 runs: 6 to 13 s each on one H100.", "PBE0 relaxation, in the main cell, 5 runs: 6 to 12 s each on one H100.", "PBE0 band edges, in the primitive cell (10 atoms): 13 s on 32 vCPUs (AMD EPYC)."]}